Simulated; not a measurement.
{"formula": "Ca3Cu2Zn2Bi4", "space_group": "P-3m1", "property": "orbital make-up of the electronic states", "method": {"name": "r²SCAN+rVV10, with Löwdin's projections of the states", "program": "our DFT code", "known_error": "In our tests on 61 crystals, our DFT code and VASP agreed within 0.05 eV on a centre and 1 point on a share nine times in ten, but another choice of orbitals often changes a share by 10 to 60% of itself, and typically moves a centre by 0.1 eV, or by 0.3 for an early metal's d and 0.7 for a metal's p."}, "notes": ["Our DFT code projects the states on free atoms' orbitals, made orthogonal by Löwdin's method, and our own script averages over energy, so counts and shares are approximate.", "A shell's centre is the mean energy of the middle 80% of its filled states, over all its element's atoms, and its marks are the means around their 10% and 90% points. Its count includes its share of the bonds, so a formally empty shell has one too.", "In our tests against measurement (in arXiv:1505.05245 and arXiv:2007.11150), r²SCAN put the d states of Zn and Cd 1.6 to 3.2 eV too high.", "Energies are from the Fermi level, and states are counted down to −12 eV, or −17 for Zn 3d, Bi 6s and Bi 6p. A shell may have gaps between its marks, so its centre is a mean and needn't be a level. Weight in a distant band can pull a mark far out, and the centre too.", "Densities of states are of both spins, and are converged to about 5%, except beside narrow peaks and in dips. Those at the Fermi level are averaged over about 0.1 eV, so beside a steep edge they take in its tail.", "The rest of the states lies in shells that aren't named, such as most elements' outer s, or in no orbital, as between the atoms. Most metals' empty p shells aren't projected on, so their neighbours' counts and shares take in part of that weight.", "The empty d shell of Ca is projected on for the shares, and not for the counts.", "The d shell of Ca is wide enough to take in part of the neighbours' states, so its weight at the Fermi level can be too high.", "These states are calculated without spin–orbit coupling, which would split Bi 6p."], "structure": {"cell": {"a": 4.543, "c": 15.679}, "sites": [["Ca", "1a", 0, 0, 0], ["Ca", "2c", 0, 0, 0.2613], ["Cu", "2d", "1/3", "2/3", 0.1389], ["Zn", "2d", "1/3", "2/3", 0.5623], ["Bi", "2d", "1/3", "2/3", 0.3818], ["Bi", "2d", "1/3", "2/3", 0.8708]], "relaxed_in": "r²SCAN+rVV10", "starting_structure": "a calculated one from the Alexandria database"}, "values": {"filled_shells": {"Cu 3d": {"electrons_per_atom": 9.8, "centre_eV": -3.3, "lower_mark_eV": -4.0, "upper_mark_eV": -2.4}, "Zn 3d": {"electrons_per_atom": 10.0, "centre_eV": -7.98, "lower_mark_eV": -8.1, "upper_mark_eV": -7.8}, "Bi 6s": {"electrons_per_atom": 1.8, "centre_eV": -11.66, "lower_mark_eV": -12.1, "upper_mark_eV": -8.4}, "Bi 6p": {"electrons_per_atom": 4.7, "centre_eV": -2.99, "lower_mark_eV": -5.3, "upper_mark_eV": -1.2}}, "states_at_the_fermi_level_per_eV_per_atom": 0.021, "mean_states_per_eV_per_atom_in_ranges_from_the_fermi_level": {"−1.5 to 0 eV": 0.27, "−0.3 to 0 eV": 0.024, "0 to 0.3 eV": 0.028, "0 to 1.5 eV": 0.35}, "shares_at_the_fermi_level_percent": {"Bi 6p": 53, "Cu 3d": 8, "Ca 3d": 7, "Bi 6s": 4, "Zn 3d": 1, "the rest": 27}, "states_at_the_fermi_level_per_eV_per_atom_of_its_element": {"Ca 3d": 0.006, "Cu 3d": 0.01, "Zn 3d": 0.001, "Bi 6s": 0.002, "Bi 6p": 0.031}}, "ground_state": {"method": "r²SCAN+rVV10", "program": "our DFT code", "energy_above_hull_meV_per_atom": 86, "magnetic_order": "none"}, "notes_on_the_results": {"notes": ["Within 1.5 eV of the Fermi level the density of states, per eV and atom and averaged over about 0.1 eV, is highest (0.95) at −1.40 eV. Within 1.5 eV of the Fermi level it is lowest (0.021) at the Fermi level."]}, "run_times": {"this_property": ["Our DFT code, r²SCAN+rVV10 single point with density of states, 2 runs (11 atoms, 243 k-points, 1,445-point k-mesh for the density of states): 32 to 35 s each on 16 vCPUs (Intel Xeon).", "Of these, the runs added for the analysis of the shells (methods run: r²SCAN+rVV10) used 9.3 vCPU-minutes.", "Of these, the runs added for the analysis of the Fermi level (methods run: r²SCAN+rVV10) used 8.5 vCPU-minutes.", "A calculation may also rest on runs that weren't added for it."]}}